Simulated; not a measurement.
{"formula": "Cs2HgIBr3", "space_group": "P2_1/m", "property": "Bader charges", "method": {"name": "r²SCAN+rVV10, with Bader's analysis of the density", "program": "our DFT code", "known_error": "In our tests on over 100 crystals, our DFT code's and VASP's mean charges of an element differed by 0.01 e in the median, and by about 0.3 e at most, in perchlorates, where our DFT code's match a calculation with all the electrons."}, "notes": ["A Bader charge is not an oxidation state: in a salt it's usually smaller, and in an alloy it also counts how the atoms share the space.", "Our own script averages the atoms' charges, and gives any maximum of the density on a bond between two like atoms of a non-metal or metalloid to those atoms.", "The values leave out spin–orbit coupling.", "The remaining notes are on the crystal's structure and ground state.", "The gap of a halide in r²SCAN+rVV10 is typically 25 to 35% too narrow, by our tests.", "With spin–orbit coupling a gap in r²SCAN+rVV10 is usually too narrow, so it needn't be nearer the real one than the gap without."], "structure": {"cell": {"a": 7.416, "b": 7.807, "c": 10.642, "beta": 111.93}, "sites": [["Cs", "2e", 0.1943, 0.25, 0.0352], ["Cs", "2e", 0.253, 0.25, 0.5822], ["Hg", "2e", 0.7917, 0.25, 0.205], ["I", "2e", 0.6026, 0.25, 0.3825], ["Br", "2e", 0.624, 0.25, 0.9382], ["Br", "4f", -0.0445, 0.0097, 0.7309]], "relaxed_in": "r²SCAN+rVV10", "starting_structure": "a calculated one, made by putting other elements into a structure from the Materials Project or the Crystallography Open Database and relaxing it with the learned potential PET-OMat"}, "values": {"mean_charges_e": {"Cs": 0.85, "Hg": 0.56, "I": -0.45, "Br": -0.6}, "mean_basin_volumes_Å3": {"Cs": 39.4, "Hg": 25.9, "I": 53.3, "Br": 41.9}}, "ground_state": {"method": "r²SCAN+rVV10", "program": "our DFT code", "energy_above_hull_meV_per_atom": 6, "magnetic_order": "none"}, "run_times": {"this_property": ["Our DFT code, r²SCAN+rVV10 single point with Bader charges (14 atoms, 72 k-points): 22 s on 16 vCPUs (Intel Xeon)."]}}